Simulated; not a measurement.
{"step": "Ir(acac)* → Ir* + acac*", "abbreviations": {"acac": "acetylacetonate, C5H7O2"}, "face": "IrAl(110)", "about": "Part of a network of reactions for the thermal atomic layer deposition of IrAl on itself. The slab was cut from the crystal at rev-vdW-DF2's lattice (a = 3.006 Å), and is 6.5 Å thick, with its lowest 50% of atoms held and Al and Ir outermost. In rev-vdW-DF2 it had the lowest surface energy, by only 1 to 3%, of 8 endings of 5 low-index faces that aren't polar, each in its smallest cell, at chemical potentials midway between those of the film's equilibria with its two neighbouring solids. In rev-vdW-DF2's tests of this slab with Cl, CO and an adatom, a finer k-mesh than the energies' moved an energy of adsorption by up to 0.04 eV (2.2%), a wider cell (where the site was the same) by 0.02 eV (1.0%), and more held layers by 0.08 eV (4.1%), where the percentages are of those energies' mean size.", "method": "Plane-wave PAW DFT in our DFT code. rev-vdW-DF2 made the structures and vibrations, from starts that learned potentials proposed, and r²SCAN+rVV10, optB88-vdW and RPBE are single points on those structures. optB88-vdW is close kin to rev-vdW-DF2, so their agreement shows little, and RPBE has no dispersion, so it binds large fragments too weakly. A star marks what is adsorbed. Each fragment is alone in its cell on a clean face, where a film that grows is crowded and rough. Energies are electronic, with no zero-point energy unless they say so. The slab is Al32Ir32, with its lowest 32 atoms held, in a cell of 1.02 nm² by 25 Å, with a dipole correction. Its k-mesh is 2×2 shifted for structures and 3×3 for energies, which are extrapolated from a Gaussian smearing of 0.2 eV. Each energy had a search for lower electronic states. rev-vdW-DF2's also tested for a magnet, and the other methods have spin only where it found one. Wavenumbers are with the slab held still, so by the reduced mass the stretch of a bond to one of its atoms is too low, by up to about half where that atom is much the lighter. Reactants and products are each at their lowest found, and apart, from runs that aren't among those timed here. Atoms count as bonded within 1.22 times the sum of their covalent radii plus 0.1 Å, and hollows of different stacking aren't told apart.", "search": "The learned potential PET-MAD began 32 scans, and refined the lowest, which it also tried at 24 other places. Another learned potential climbed from 32 copies of the lowest tops. DFT tried 3 of the lowest paths, and a lower one may exist. Moves between sites and conformers are taken to be faster than the step. One calculator jumped between all these structures, which is the likely cause of any warning on its trajectory's energy.", "known_errors": ["Against 15 barriers of small molecules on Ru, Rh, Ir and NiAl, derived from measurements (three are those of functionals that match molecular beams, one of them RPBE), the mean absolute error was 0.41 eV (46% of the mean size) in rev-vdW-DF2, 0.50 (55%) in r²SCAN+rVV10, 0.35 (39%) in optB88-vdW and 0.16 (18%) in RPBE. On average rev-vdW-DF2 put the 7 from the gas 0.56 eV (77%) too low, the 5 splittings on the surface 0.29 eV (31%) too low and the 3 recombinations 0.28 eV (22%) too high. In rev-vdW-DF2, 29 differences between them of over 0.2 eV (0.87 on average) were 58% off, and 86% had the right sign. So rev-vdW-DF2 missed our pass mark (0.2 eV and 25%, with differences under 50% off and 85% right in sign). RPBE met it. Trends between faces are barely tested. No measured case had a halogen, a precursor or a large ligand, or was on Mo or a silicide.", "In all 26 whole reactions that were checked against tabulated enthalpies (of metal halides, carbonyls and RuO₄), all four methods put the way from the gaseous precursor to the film too far uphill, by a mean 1.6 to 1.9 eV a molecule (47% to 57% of the mean size). Their spread doesn't show this error, and how it's shared among the steps is unknown.", "A random 162 steps were searched again on PET-MAD alone, about three times as hard and from another seed. In rev-vdW-DF2 its top was over 0.1 eV lower (about 14% of a typical barrier) in 24, and that much higher in 11. Only 10 of the lower ones were converged saddles that lead to the products, and those were at most 0.5 eV lower.", "As a test of the program alone, VASP made r²SCAN+rVV10 single points on the same structures for 1099 steps of smaller fragments without spin. Its barriers differed from our DFT code's by a mean 0.004 eV (0.6% of their mean size), and by at most 0.03."], "outcome": "The top is a saddle that was converged on DFT's forces, with a negative curvature along its mode. DFT relaxations from its two sides gave the structures before and after it. Those could stop at 0.05 eV/Å, so either may be a shelf and no true minimum. The saddle's mode hardly changes the reacting Ir–O distance, so it's mainly another motion, such as a turn, a slide or an approach to the slab.", "top_above_the_reactants_eV": {"rev-vdW-DF2": 1.07, "r²SCAN+rVV10": 1.3, "optB88-vdW": 1.03, "RPBE": 1.0, "range": "0.30 eV, 27% of their mean size (0.27 eV without RPBE)"}, "reaction_energy_eV": {"rev-vdW-DF2": 0.07, "r²SCAN+rVV10": 0.25, "optB88-vdW": 0.03, "RPBE": 0.1, "range": "0.22 eV, 196% of their mean size (0.22 eV without RPBE)", "signs": "too near zero to tell"}, "rates": {"about": "By transition-state theory, at kT/h over the highest in free energy of the top and the two sides, with no tunnelling, diffusion or count of equivalent paths. Where two fragments meet, a constant is per site, and is to be multiplied by both coverages. The adsorbate's atoms vibrate harmonically on a rigid slab, with imaginary modes and those under 50 cm⁻¹ raised to that, which understates the entropy of what is loosely bound.", "°C": [200, 300, 400], "forward": {"rev-vdW-DF2_zero_point_change_to_the_top_eV": -0.02, "rev-vdW-DF2_prefactor_over_the_top_at_300_°C_per_s": "5.1e+12", "log10_rate_constant_per_s": {"rev-vdW-DF2": [1.4, 3.4, 4.8], "r²SCAN+rVV10": [-1.0, 1.4, 3.1], "optB88-vdW": [1.9, 3.8, 5.2], "RPBE": [2.2, 4.1, 5.4], "range": [3.2, 2.7, 2.3], "range_without_RPBE": [2.9, 2.4, 2.1]}}, "backward": {"rev-vdW-DF2_zero_point_change_to_the_top_eV": -0.03, "rev-vdW-DF2_prefactor_over_the_top_at_300_°C_per_s": "9.2e+12", "log10_rate_constant_per_s": {"rev-vdW-DF2": [2.5, 4.4, 5.7], "r²SCAN+rVV10": [2.0, 4.0, 5.3], "optB88-vdW": [2.5, 4.4, 5.7], "RPBE": [3.7, 5.4, 6.5], "range": [1.7, 1.4, 1.2], "range_without_RPBE": [0.5, 0.4, 0.4]}}}, "in_rev-vdW-DF2": {"apart": {"Ir(acac)*": "Ir to 2 Al and 2 Ir; C to 1 Ir; C to 1 Al; O to 1 Al and 1 Ir", "Ir*": "Ir to 2 Al and 2 Ir", "acac*": "C to 1 Ir (×2); O to 1 Al and 1 Ir; O to 1 Al"}, "along_the_path": {"before": {"eV_against_the_top_on_the_structures_mesh": -0.79, "parting_Ir1–O15_Å": 2.08, "bonded": "Ir to 2 Al and 2 Ir; C to 1 Ir (×2); O to 1 Al and 1 Ir"}, "top": {"eV_against_the_top_on_the_structures_mesh": 0.0, "parting_Ir1–O15_Å": 4.06, "bonded": "Ir to 2 Al and 2 Ir; C to 1 Ir (×2); O to 1 Al and 1 Ir"}, "after": {"eV_against_the_top_on_the_structures_mesh": -0.45, "parting_Ir1–O15_Å": 4.63, "bonded": "Ir to 2 Al and 2 Ir; C to 1 Ir (×2); O to 1 Al and 1 Ir; H to 1 Ir; O to 1 Al"}}, "at_the_top": {"bonds_to_the_slab_Å": {"Ir1–Al(s)": [2.33, 2.34], "Ir1–Ir(s)": [2.67, 2.67], "C6–Ir(s)": [2.22], "O7–Al(s)": [1.92], "O7–Ir(s)": [2.23], "C8–Ir(s)": [2.22]}, "own_bonds_Å": {"C2–C6": 1.51, "C6–O7": 1.38, "C6–C8": 1.51, "C8–C10": 1.49, "C10–C11": 1.51, "C10–O15": 1.24}, "bader_charge_e": -2.12, "bader_charges_e": {"Ir1": -1.13, "C2": 0.04, "C6": 0.43, "O7": -1.22, "C8": -0.14, "C10": 0.9, "C11": -0.03, "O15": -1.16}, "work_function_eV": {"clean": 5.22, "with_it": 4.54}, "d_band_centre_of_the_bonded_atoms_when_clean_eV": -1.69, "largest_move_of_a_slab_atom_Å": 0.27, "wavenumbers_cm-1": "66i 69 77 94 113 123 143 147 188 231 259 289 297 316 382 445 491 542 572 580 730 844 850 943 964 979 1013 1134 1171 1202 1262 1330 1352 1397 1405 1422 1439 1557 2915 2919 2939 2980 3015 3035 3071", "structure_Å": "Ir1 0.00 0.00 1.47; C2 -5.47 -3.60 3.04; H3 -4.90 -3.53 3.99; H4 -6.40 -3.04 3.17; H5 -5.72 -4.65 2.85; C6 -4.62 -3.07 1.91; O7 -3.79 -4.06 1.42; C8 -3.92 -1.73 1.95; H9 -2.90 -1.86 2.36; C10 -4.52 -0.51 2.55; C11 -5.95 -0.48 3.03; H12 -6.65 -1.11 2.46; H13 -5.97 -0.83 4.08; H14 -6.31 0.56 3.01; O15 -3.84 0.51 2.70; Al(s) 1.06 1.41 -0.06; Al(s) -1.04 -1.40 -0.08; Ir(s) -1.69 1.25 -0.18; Ir(s) 1.69 -1.24 -0.19; Ir(s) -5.27 -3.55 -0.15; Al(s) -2.51 -3.76 0.03; Ir(s) -3.60 -1.25 -0.19"}}, "run_times": ["a search for a fragment's poses with the learned potential PET-MAD (79 atoms): 799 s on 16 vCPUs (Intel Xeon).", "a search for a step's saddles with the learned potential PET-MAD (79 atoms): 1,254 s on 16 vCPUs (Intel Xeon).", "rev-vdW-DF2 search for a saddle and its ends in our DFT code, with the learned potential PET-MAD choosing the steps (79 atoms): 977 s on 16 vCPUs (Intel Xeon).", "rev-vdW-DF2 relaxation of a slab in our DFT code (64 atoms): 18 s on 16 vCPUs (AMD EPYC).", "rev-vdW-DF2 single point on a slab in our DFT code, with a search for lower electronic states, 3 runs (64 to 79 atoms): 13 to 1,066 s each on 16 vCPUs (AMD EPYC, Intel Xeon).", "r²SCAN+rVV10 single point on a slab in our DFT code, with a search for lower electronic states, 2 runs (64 to 79 atoms): 79 to 213 s each on 16 vCPUs (AMD EPYC, Intel Xeon).", "optB88-vdW single point on a slab in our DFT code, with a search for lower electronic states, 2 runs (64 to 79 atoms): 30 to 40 s each on 16 vCPUs (AMD EPYC).", "RPBE single point on a slab in our DFT code, with a search for lower electronic states, 2 runs (64 to 79 atoms): 19 to 29 s each on 16 vCPUs (AMD EPYC).", "searches for saddles and their ends with a learned potential, and not DFT (79 atoms): 9 s on one shared H100.", "rev-vdW-DF2 force constants of an adsorbate by finite differences in our DFT code, 3 runs (79 atoms): 515 to 1,412 s each on 16 vCPUs (Intel Xeon)."]}